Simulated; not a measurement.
{"formula": "LaCu3O4", "space_group": "Pm-3n", "property": "Raman spectrum", "method": {"name": "harmonic modes at Γ, from force constants by displacements in r²SCAN", "program": "The DFT code, with our own scripts for the modes and their symmetries", "known_error": "In our tests on 8 metals, half of 23 measured Raman lines were met within 2.1%, but three were 13 to 15% off."}, "notes": ["Only a few kinds of bond are examined in naming a mode's motion, so it may also stretch others.", "The lines' areas aren't calculated.", "The magnetic order has less symmetry than the atoms, and the modes are averaged over its domains, so any splitting that it causes is left out.", "Scattering by magnons is left out.", "The k-points can move a metal's low modes far: in our tests a denser mesh raised one by half in one metal, and made a large imaginary one real in another.", "The remaining notes are on the crystal's structure and ground state.", "r²SCAN binds monovalent Cu in oxides too weakly against divalent Cu and the metal, by about 0.1 eV for each Cu atom in our test against measurement. So it makes Cu₂O unstable against CuO and Cu, though the real one is stable.", "Without a U, r²SCAN can turn an insulating oxide or halide with moments into a metal.", "r²SCAN can give a metal moments that are too large, or that the real one lacks, and can choose the wrong order."], "caution": "Some of these results are doubtful; see the notes after them.", "values": {"lines_allowed_by_symmetry": 4, "strongest_line_cm-1": null, "strongest_line_percent_of_area": null, "strongest_line_efficiency_1e-9_per_cm_per_sr": null, "total_efficiency_1e-9_per_cm_per_sr": null, "lines": [{"frequency_cm-1": 127, "symmetry": "T2g", "kinetic_energy_and_motion": "O 55%, Cu 45%"}, {"frequency_cm-1": 128, "symmetry": "Eg", "kinetic_energy_and_motion": "Cu 97%"}, {"frequency_cm-1": 277, "symmetry": "T2g", "kinetic_energy_and_motion": "Cu 55%, O 45%; stretches Cu–O"}, {"frequency_cm-1": 399, "symmetry": "Eg", "kinetic_energy_and_motion": "O 97%; stretches Cu–O"}], "optical_modes_by_where_symmetry_allows_them": {"Raman": "2Eg + 2T2g", "infrared": "4T1u", "neither Raman nor infrared": "2A2g + A2u + Eu + 3T1g + 3T2u"}}, "structure": {"cell": {"a": 5.747}, "sites": [["La", "2a", 0, 0, 0], ["Cu", "6c", 0.25, 0, 0.5], ["O", "8e", 0.25, 0.25, 0.25]], "relaxed_in": "r²SCAN", "starting_structure": "a calculated one from the Alexandria database"}, "ground_state": {"method": "r²SCAN", "program": "dft", "energy_above_hull_meV_per_atom": 65, "magnetic_order": "antiferromagnetic"}, "notes_on_the_results": {"notes": ["In r²SCAN the crystal has no gap, so any laser would be in resonance.", "A separate calculation of its harmonic spectrum, by frozen waves, found no imaginary mode at its own wavevectors.", "The remaining notes are on the crystal's structure and ground state.", "In its magnetic order, a distortion shifts atoms by up to 0.01 Å, which is averaged out in the structure that is given."]}, "run_times": {"this_property": ["r²SCAN finite-difference Γ-point phonons with their ground state (32 atoms, 216 k-points, spin-polarised): 5.0 h on 16 vCPUs (Intel Xeon)."]}}